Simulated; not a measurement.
{"formula": "C8H8N8S2Zn", "space_group": "P-1", "property": "electric field gradients and quadrupole couplings", "method": {"name": "r²SCAN+rVV10", "program": "dft", "known_error": "In our tests on 74 crystals, 83 quadrupole couplings of various elements lay typically 10% from the measured ones, and within 25% four times in five, though small ones can be far off."}, "notes": ["The gradients are for atoms at rest. Vzz is the tensor's principal value of largest size. A coupling is the size of eQVzz/h, for the isotope's tabulated quadrupole moment Q (Stone, IAEA, INDC(NDS)-0833, 2021). A site's number counts its element's sites in the structure's order.", "Our tests had no ²H, and no ¹⁴N in a molecule. Where water or a CH₃, NH₃ or NH₄ group turns, a measured coupling is an average, and can be far smaller.", "The remaining notes are on the crystal's structure and ground state.", "In a crystal of molecules, the gap in r²SCAN+rVV10 was typically 35 to 45% narrower than by G₀W₀ in our tests."], "caution": "Some of these results are doubtful; see the notes after them.", "values": {"sites": {"Zn": {"Vzz_1e21_V_per_m2": -2.53, "asymmetry": 0.59, "isotope": "67Zn", "quadrupole_coupling_size_MHz": 7.46, "highest_NQR_line_MHz": 2.11}, "C1": {"Vzz_1e21_V_per_m2": -3.62, "asymmetry": 0.11}, "C2": {"Vzz_1e21_V_per_m2": -2.57, "asymmetry": 0.41}, "C3": {"Vzz_1e21_V_per_m2": -3.49, "asymmetry": 0.04}, "C4": {"Vzz_1e21_V_per_m2": 3.85, "asymmetry": 0.4}, "C5": {"Vzz_1e21_V_per_m2": -2.48, "asymmetry": 0.51}, "C6": {"Vzz_1e21_V_per_m2": -2.35, "asymmetry": 0.39}, "C7": {"Vzz_1e21_V_per_m2": -2.47, "asymmetry": 0.44}, "C8": {"Vzz_1e21_V_per_m2": 3.79, "asymmetry": 0.43}, "N1": {"Vzz_1e21_V_per_m2": -1.52, "asymmetry": 0.07, "Vzz_axis": "at 12° to its shortest bond (to C)", "isotope": "14N", "quadrupole_coupling_size_MHz": 0.751, "highest_NQR_line_MHz": 0.577}, "N2": {"Vzz_1e21_V_per_m2": -2.03, "asymmetry": 0.21, "Vzz_axis": "at 13° to its shortest bond (to C)", "isotope": "14N", "quadrupole_coupling_size_MHz": 1.0, "highest_NQR_line_MHz": 0.806}, "N3": {"Vzz_1e21_V_per_m2": -4.54, "asymmetry": 0.69, "Vzz_axis": "at 53° to its shortest bond (to C)", "isotope": "14N", "quadrupole_coupling_size_MHz": 2.24, "highest_NQR_line_MHz": 2.07}, "N4": {"Vzz_1e21_V_per_m2": -5.66, "asymmetry": 0.72, "Vzz_axis": "at 90° to its shortest bond (to C)", "isotope": "14N", "quadrupole_coupling_size_MHz": 2.8, "highest_NQR_line_MHz": 2.6}, "N5": {"Vzz_1e21_V_per_m2": -8.78, "asymmetry": 0.85, "Vzz_axis": "at 33° to its shortest bond (to C)", "isotope": "14N", "quadrupole_coupling_size_MHz": 4.34, "highest_NQR_line_MHz": 4.17}, "N6": {"Vzz_1e21_V_per_m2": -4.1, "asymmetry": 0.85, "Vzz_axis": "at 53° to its shortest bond (to C)", "isotope": "14N", "quadrupole_coupling_size_MHz": 2.03, "highest_NQR_line_MHz": 1.95}, "N7": {"Vzz_1e21_V_per_m2": -9.11, "asymmetry": 0.77, "Vzz_axis": "at 33° to its shortest bond (to C)", "isotope": "14N", "quadrupole_coupling_size_MHz": 4.5, "highest_NQR_line_MHz": 4.24}, "N8": {"Vzz_1e21_V_per_m2": -5.68, "asymmetry": 0.69, "Vzz_axis": "at 89° to its shortest bond (to C)", "isotope": "14N", "quadrupole_coupling_size_MHz": 2.81, "highest_NQR_line_MHz": 2.59}, "H1": {"Vzz_1e21_V_per_m2": 2.73, "asymmetry": 0.09, "isotope": "2H", "quadrupole_coupling_size_MHz": 0.188, "highest_NQR_line_MHz": 0.146}, "H2": {"Vzz_1e21_V_per_m2": 2.57, "asymmetry": 0.07, "isotope": "2H", "quadrupole_coupling_size_MHz": 0.178, "highest_NQR_line_MHz": 0.137}, "H3": {"Vzz_1e21_V_per_m2": 2.66, "asymmetry": 0.07, "isotope": "2H", "quadrupole_coupling_size_MHz": 0.184, "highest_NQR_line_MHz": 0.141}, "H4": {"Vzz_1e21_V_per_m2": 2.75, "asymmetry": 0.09, "isotope": "2H", "quadrupole_coupling_size_MHz": 0.19, "highest_NQR_line_MHz": 0.147}, "H5": {"Vzz_1e21_V_per_m2": 2.86, "asymmetry": 0.1, "isotope": "2H", "quadrupole_coupling_size_MHz": 0.197, "highest_NQR_line_MHz": 0.153}, "H6": {"Vzz_1e21_V_per_m2": 2.77, "asymmetry": 0.08, "isotope": "2H", "quadrupole_coupling_size_MHz": 0.191, "highest_NQR_line_MHz": 0.147}, "H7": {"Vzz_1e21_V_per_m2": 2.67, "asymmetry": 0.08, "isotope": "2H", "quadrupole_coupling_size_MHz": 0.185, "highest_NQR_line_MHz": 0.142}, "H8": {"Vzz_1e21_V_per_m2": 2.63, "asymmetry": 0.07, "isotope": "2H", "quadrupole_coupling_size_MHz": 0.182, "highest_NQR_line_MHz": 0.14}, "S1": {"Vzz_1e21_V_per_m2": 20.2, "asymmetry": 0.1, "isotope": "33S", "quadrupole_coupling_size_MHz": 33.8, "highest_NQR_line_MHz": 16.9}, "S2": {"Vzz_1e21_V_per_m2": 20.2, "asymmetry": 0.02, "isotope": "33S", "quadrupole_coupling_size_MHz": 33.8, "highest_NQR_line_MHz": 16.9}}}, "structure": {"cell": {"a": 8.614, "b": 8.776, "c": 8.887, "alpha": 83.86, "beta": 71.33, "gamma": 92.27}, "sites": [["Zn", "2i", 0.1451, 0.2445, 0.0775], ["C", "2i", 0.0295, 0.521, 0.2362], ["C", "2i", 0.1628, 0.9649, 0.3033], ["C", "2i", 0.1939, 0.831, 0.9418], ["C", "2i", 0.2119, 0.7806, 0.517], ["C", "2i", 0.2674, 0.1675, 0.3568], ["C", "2i", 0.3997, 0.2084, 0.7564], ["C", "2i", 0.4276, 0.4237, 0.8374], ["C", "2i", 0.3817, 0.7358, 0.5122], ["N", "2i", 0.06, 0.8364, 0.9343], ["N", "2i", 0.1218, 0.4443, 0.1543], ["N", "2i", 0.1922, 0.1155, 0.2567], ["N", "2i", 0.2179, 0.9297, 0.4257], ["N", "2i", 0.2851, 0.058, 0.4619], ["N", "2i", 0.3395, 0.2846, 0.8813], ["N", "2i", 0.4618, 0.5635, 0.3058], ["N", "2i", 0.5184, 0.2981, 0.6444], ["H", "2i", 0.1012, 0.8824, 0.2555], ["H", "2i", 0.1493, 0.6967, 0.4695], ["H", "2i", 0.1397, 0.787, 0.6415], ["H", "2i", 0.3074, 0.2869, 0.3508], ["H", "2i", 0.3599, 0.0941, 0.7434], ["H", "2i", 0.4054, 0.5159, 0.9113], ["H", "2i", 0.3682, 0.6325, 0.5963], ["H", "2i", 0.4487, 0.8277, 0.5448], ["S", "2i", 0.096, 0.3751, 0.6508], ["S", "2i", 0.3767, 0.8311, 0.9533]], "relaxed_in": "r²SCAN+rVV10", "starting_structure": "a measured one from the Crystallography Open Database"}, "ground_state": {"method": "r²SCAN+rVV10", "program": "dft", "energy_above_hull_meV_per_atom": 228, "magnetic_order": "none"}, "notes_on_the_results": {"notes": ["By Löwdin's projections, N5's p orbital along the axis of Vzz holds 1.54 electrons, and the two across it 1.12 each on average; N7's p orbital along the axis of Vzz holds 1.54 electrons, and the two across it 1.11 each on average; N8's p orbital along the axis of Vzz holds 1.44 electrons, and the two across it 1.14 each on average. These counts move charge from anions to cations, so they compare only between sites with like neighbours, and to about 0.03 electron. In our tests such counts followed large changes of a gradient, but not always those of about 10%.", "Where the asymmetry is near 1, Vzz's sign and axis say little.", "The remaining notes are on the crystal's structure and ground state.", "The crystal's relaxation moved far from the starting structure.", "Its volume ends 7% smaller and its cell's c ends 11% shorter than in the measured structure from which it began. The calculation leaves out thermal and zero-point expansion."]}, "run_times": {"this_property": ["r²SCAN+rVV10 single point with electric field gradients (54 atoms, 72 k-points): 26 s on 16 vCPUs (Intel Xeon).", "r²SCAN+rVV10 single point (54 atoms, 72 k-points): 39 s on 16 vCPUs (AMD EPYC).", "Together these used 17 vCPU-minutes."]}}